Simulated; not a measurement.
{"material": "amorphous Y₀.₈Si₀.₂O₁.₃₇N₀.₁₅ on GaN", "family": "amorphous insulators on GaN and silicon carbide", "design": {"channel": "GaN", "host": "Y", "guest": "Si", "share": 0.2, "nitrogen": 0.1}, "what": "one cell of amorphous Y₀.₈Si₀.₂O₁.₃₇N₀.₁₅", "formula": "Y32N6O55Si8", "method": "Quenched from the melt with the learned potential PET-MAD, which also gave the vibrations, and relaxed with its cell in r²SCAN (our DFT code). The gap with vibrations is from one snapshot, so its difference from the gap at rest is noisy. A gap is at Γ. It passes over one filled level for every 20 anions, and up to as many empty ones that are spread over fewer than ten atoms. The optical permittivity is from r²SCAN in VASP.", "check_against_measurements": {"summary": "Barriers for holes were compared with 18 photoemission values from three groups, mostly of simple oxides on GaN. A change of insulator within one group's values was 0.63 eV off, against 1.03 eV for predicting no change, but among the metal oxides alone it was hardly better than predicting no change. Barriers for electrons failed the same check (1.6 eV off, no better than no change), and oxynitrides, the interface's own dipole and the other properties are unchecked.", "properties": {"barrier for holes": {"bar": "missed, with an error in a change of 0.63 eV, where 0.5 was allowed and predicting no change gives 1.03", "least_change_taken_as_resolved": "0.65 eV"}}, "failed": {"barrier for electrons": "an error in a change of 1.63 eV, against a bar of 0.50 and 1.60 for predicting no change"}}, "known_limit": "Against 12 measured cases on GaN and SiC, ten of this method's conduction edges were within about 0.8 eV, as often high as low. MgO's was about 3 eV too low, and that of an oxide of Al and Ti 1.5 eV too high. So a change in the barrier for electrons between insulators was no better than predicting none.", "caveats": ["By our own rule, a cell is partly crystallised if its cations' strongest Bragg peak is over half a perfect crystal's. Glassy ones have 0.15 to 0.4 of it, and some lie between.", "The hybrid's gaps of these glasses can miss those of real films by about 2 eV either way. Silica's is 9.9 eV against a measured 8.9 (Afanas'ev and Stesmans, 2000), and MgO's barriers on GaN are 2.3 eV for holes and 0.1 for electrons, against a measured 1.2 and 2.8 (Supardan and colleagues, 2019)."], "quench_ps": 13.8, "partly_crystallised": false, "density_g_cm3": 4.584, "optical_permittivity_zz": 3.678, "gap_ev": {"r2scan": 3.748, "hse06": 4.603, "dielectric_dependent_pbe0": 5.511, "dielectric_dependent_pbe0_with_vibrations": 5.349}, "cations": {"Si": {"anions_around": 4.0, "median_bond_angstrom": 1.647}, "Y": {"anions_around": 6.344, "median_bond_angstrom": 2.309}}, "largest_force_left_ev_angstrom": 0.05, "structure_from_learned_potential": {"lattice_angstrom": [[11.353, 0.0, 0.0], [0.0, 11.353, 0.0], [0.0, 0.0, 11.353]], "sites_fractional": [["O", 0.9131, 0.9301, 0.1148], ["Y", 0.3888, 0.2079, 0.3383], ["Y", 0.5278, 0.3792, 0.859], ["O", 0.9515, 0.4583, 0.2113], ["Si", 0.636, 0.0111, 0.4132], ["O", 0.2726, 0.2476, 0.706], ["O", 0.9932, 0.8999, 0.8472], ["Si", 0.4437, 0.632, 0.9206], ["O", 0.2068, 0.5276, 0.6348], ["O", 0.1871, 0.4221, 0.3582], ["Y", 0.6968, 0.0674, 0.6711], ["O", 0.5848, 0.943, 0.7703], ["O", 0.37, 0.5242, 0.8588], ["O", 0.7449, 0.0878, 0.4737], ["Y", 0.1427, 0.9514, 0.7105], ["Y", 0.1075, 0.0787, 0.4493], ["O", 0.0833, 0.7054, 0.0949], ["O", 0.7855, 0.886, 0.635], ["Y", 0.4855, 0.6467, 0.3573], ["O", 0.3378, 0.0195, 0.6985], ["N", 0.535, 0.5481, 0.0075], ["Y", 0.0194, 0.5323, 0.0409], ["N", 0.1455, 0.132, 0.0485], ["Y", 0.812, 0.2779, 0.881], ["N", 0.0348, 0.2531, 0.5455], ["O", 0.8414, 0.4732, 0.4896], ["O", 0.3954, 0.2747, 0.9537], ["O", 0.386, 0.7853, 0.6344], ["O", 0.838, 0.2212, 0.6746], ["O", 0.587, 0.5095, 0.2464], ["Y", 0.9171, 0.7605, 0.7288], ["Y", 0.8259, 0.0806, 0.2195], ["Y", 0.2037, 0.3625, 0.5528], ["O", 0.3196, 0.6019, 0.4511], ["O", 0.7493, 0.6599, 0.7216], ["O", 0.5692, 0.6354, 0.5338], ["O", 0.7155, 0.9212, 0.3304], ["Y", 0.0531, 0.8304, 0.2311], ["O", 0.5087, 0.6983, 0.8107], ["Y", 0.6748, 0.9522, 0.9411], ["Y", 0.5154, 0.1593, 0.0735], ["O", 0.326, 0.5719, 0.2293], ["O", 0.6447, 0.336, 0.5186], ["O", 0.7872, 0.0828, 0.8588], ["Y", 0.7649, 0.5937, 0.907], ["Si", 0.9787, 0.1804, 0.6646], ["N", 0.1626, 0.3935, 0.0415], ["Y", 0.7733, 0.3843, 0.1499], ["Y", 0.0637, 0.2837, 0.1717], ["Si", 0.2232, 0.0709, 0.157], ["O", 0.6737, 0.0392, 0.1148], ["Y", 0.4055, 0.888, 0.8319], ["Y", 0.3689, 0.9187, 0.4975], ["O", 0.3583, 0.7317, 0.9814], ["Y", 0.1536, 0.709, 0.5446], ["O", 0.5751, 0.9401, 0.5222], ["O", 0.862, 0.4337, 0.9838], ["Y", 0.4004, 0.864, 0.1452], ["Y", 0.8297, 0.2818, 0.4755], ["O", 0.9022, 0.2051, 0.0714], ["N", 0.5074, 0.1932, 0.6568], ["O", 0.709, 0.4255, 0.7958], ["O", 0.9902, 0.0414, 0.6203], ["Y", 0.6984, 0.5069, 0.6135], ["Y", 0.613, 0.7881, 0.654], ["O", 0.8253, 0.2599, 0.2885], ["O", 0.2273, 0.9239, 0.8847], ["Si", 0.3628, 0.1508, 0.6478], ["O", 0.8853, 0.7485, 0.3025], ["Y", 0.3541, 0.4341, 0.091], ["Si", 0.5156, 0.32, 0.5764], ["Y", 0.3869, 0.5909, 0.6563], ["Si", 0.6034, 0.5938, 0.1333], ["Y", 0.9761, 0.0476, 0.9642], ["Y", 0.7606, 0.801, 0.1635], ["O", 0.9583, 0.7172, 0.534], ["O", 0.7478, 0.5951, 0.1168], ["O", 0.4436, 0.3017, 0.1889], ["O", 0.0306, 0.1878, 0.8025], ["Y", 0.2076, 0.254, 0.9037], ["O", 0.5648, 0.7281, 0.1752], ["O", 0.7375, 0.7808, 0.9723], ["Y", 0.9394, 0.5779, 0.3696], ["O", 0.3081, 0.1282, 0.5091], ["N", 0.1718, 0.9025, 0.5075], ["O", 0.188, 0.1529, 0.2782], ["O", 0.506, 0.4348, 0.6678], ["Si", 0.2368, 0.5555, 0.3395], ["O", 0.1239, 0.6478, 0.3453], ["O", 0.6504, 0.2885, 0.9972], ["O", 0.9564, 0.6426, 0.8847], ["O", 0.5386, 0.0909, 0.3496], ["Y", 0.1287, 0.7687, 0.9204], ["O", 0.1225, 0.7588, 0.7242], ["O", 0.4125, 0.8243, 0.3344], ["Y", 0.8748, 0.8843, 0.4639], ["O", 0.4826, 0.9631, 0.9943], ["O", 0.9707, 0.9995, 0.3408], ["O", 0.3674, 0.0712, 0.1733], ["O", 0.4059, 0.3413, 0.4854], ["O", 0.2062, 0.9275, 0.1712]]}, "structure_after_r2scan": {"lattice_angstrom": [[11.293, 0.148, -0.232], [0.148, 11.367, -0.216], [-0.232, -0.216, 11.395]], "sites_fractional": [["O", 0.9178, 0.9338, 0.1114], ["Y", 0.3837, 0.2077, 0.3384], ["Y", 0.5254, 0.3761, 0.8562], ["O", 0.9559, 0.4558, 0.2137], ["Si", 0.6341, 0.0105, 0.4144], ["O", 0.2743, 0.255, 0.7078], ["O", 0.9926, 0.8982, 0.8465], ["Si", 0.4442, 0.6326, 0.9158], ["O", 0.205, 0.5297, 0.6261], ["O", 0.1994, 0.4041, 0.3513], ["Y", 0.6976, 0.0655, 0.6734], ["O", 0.5855, 0.9443, 0.769], ["O", 0.3696, 0.5273, 0.8481], ["O", 0.744, 0.0849, 0.4806], ["Y", 0.1382, 0.9509, 0.715], ["Y", 0.1076, 0.0801, 0.4498], ["O", 0.0896, 0.7087, 0.0954], ["O", 0.786, 0.8826, 0.6347], ["Y", 0.4789, 0.6473, 0.3531], ["O", 0.3333, 0.0253, 0.704], ["N", 0.537, 0.55, 0.0041], ["Y", 0.023, 0.5362, 0.0465], ["N", 0.1479, 0.1383, 0.0461], ["Y", 0.8129, 0.2808, 0.8801], ["N", 0.0321, 0.2513, 0.5499], ["O", 0.8327, 0.4738, 0.4859], ["O", 0.3992, 0.2758, 0.955], ["O", 0.3866, 0.7881, 0.6313], ["O", 0.8374, 0.2228, 0.6775], ["O", 0.5801, 0.5137, 0.238], ["Y", 0.9188, 0.7532, 0.7272], ["Y", 0.8314, 0.0869, 0.2176], ["Y", 0.2013, 0.3599, 0.5541], ["O", 0.3211, 0.5965, 0.4517], ["O", 0.7491, 0.6591, 0.7231], ["O", 0.5674, 0.6331, 0.531], ["O", 0.7142, 0.9182, 0.3342], ["Y", 0.0561, 0.8344, 0.2322], ["O", 0.5077, 0.6987, 0.8101], ["Y", 0.6804, 0.9539, 0.9396], ["Y", 0.5164, 0.159, 0.0765], ["O", 0.3201, 0.566, 0.2333], ["O", 0.6414, 0.3281, 0.5245], ["O", 0.7913, 0.0835, 0.8611], ["Y", 0.7664, 0.5957, 0.9074], ["Si", 0.9775, 0.1791, 0.6636], ["N", 0.1693, 0.3974, 0.0429], ["Y", 0.7788, 0.3815, 0.1459], ["Y", 0.078, 0.2927, 0.1743], ["Si", 0.2225, 0.0692, 0.1529], ["O", 0.6771, 0.0336, 0.1177], ["Y", 0.4073, 0.8889, 0.8301], ["Y", 0.364, 0.9176, 0.4971], ["O", 0.3592, 0.7343, 0.9792], ["Y", 0.1516, 0.708, 0.5413], ["O", 0.5719, 0.9431, 0.5201], ["O", 0.8661, 0.4367, 0.9833], ["Y", 0.4039, 0.8679, 0.1412], ["Y", 0.8237, 0.2814, 0.4758], ["O", 0.9038, 0.2113, 0.0801], ["N", 0.5075, 0.1952, 0.6657], ["O", 0.7066, 0.4263, 0.7981], ["O", 0.9851, 0.0393, 0.6137], ["Y", 0.6948, 0.5042, 0.6148], ["Y", 0.6137, 0.7889, 0.6505], ["O", 0.8044, 0.2633, 0.2905], ["O", 0.2286, 0.9244, 0.8846], ["Si", 0.3625, 0.1522, 0.6523], ["O", 0.8922, 0.7561, 0.2994], ["Y", 0.3656, 0.435, 0.094], ["Si", 0.5146, 0.3162, 0.582], ["Y", 0.3878, 0.5926, 0.6522], ["Si", 0.6051, 0.5983, 0.132], ["Y", 0.9778, 0.0488, 0.9659], ["Y", 0.7578, 0.8091, 0.1665], ["O", 0.9553, 0.7157, 0.5318], ["O", 0.7501, 0.5979, 0.1241], ["O", 0.4428, 0.2984, 0.1947], ["O", 0.0363, 0.1799, 0.8004], ["Y", 0.2091, 0.2543, 0.9057], ["O", 0.5647, 0.7331, 0.1757], ["O", 0.7342, 0.7805, 0.9755], ["Y", 0.9267, 0.5821, 0.3703], ["O", 0.3101, 0.125, 0.511], ["N", 0.1645, 0.8995, 0.5014], ["O", 0.1877, 0.1455, 0.2791], ["O", 0.5071, 0.437, 0.6681], ["Si", 0.2361, 0.542, 0.3414], ["O", 0.1164, 0.6273, 0.3497], ["O", 0.6525, 0.2869, 0.9957], ["O", 0.9605, 0.6411, 0.885], ["O", 0.5376, 0.0913, 0.3474], ["Y", 0.1339, 0.7688, 0.9226], ["O", 0.1253, 0.7588, 0.723], ["O", 0.4037, 0.8246, 0.3306], ["Y", 0.8804, 0.8931, 0.4681], ["O", 0.4874, 0.9648, 0.9923], ["O", 0.9671, 0.0057, 0.3414], ["O", 0.3676, 0.0696, 0.1689], ["O", 0.4018, 0.335, 0.4908], ["O", 0.2036, 0.9273, 0.159]]}, "run_times": ["r²SCAN and HSE06 on the channel's crystal in our DFT code (4 atoms): 11 s on 16 vCPUs (Intel Xeon).", "melt, quench and vibrations of the glass with PET-MAD, 6 runs (101 atoms): 1,606 to 2,241 s each on 4 vCPUs (AMD EPYC).", "r²SCAN relaxation of the glass in our DFT code, 6 runs (101 atoms): 169 to 1,424 s each on 16 vCPUs (Intel Xeon).", "levels of the glass in our DFT code, once with HSE06 and twice with dielectric-dependent PBE0, 6 runs (101 atoms): 273 to 439 s each on 16 vCPUs (Intel Xeon).", "melt and quench of the insulator on the channel with PET-MAD, 10 runs (290 atoms): 866 to 1,976 s each on 16 vCPUs (AMD EPYC, Intel Xeon).", "r²SCAN relaxation of the stack in our DFT code, 10 runs (380 atoms): 335 to 1,634 s each on 16 vCPUs (Intel Xeon)."]}